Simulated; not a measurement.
{"material": "perovskite CaTiO₃ with 1 Y for Ti and 1 Nb for Ti in 8 formula units, in the lowest arrangement found, stress-free", "wanted": "its permittivity, soft modes and gap, as a capacitor's dielectric", "series": ["perovskite ATiO₃ with 1 Y for Ti and 1 Nb for Ti in 8 formula units, in the lowest arrangement found, stress-free: A changes", "perovskite CaTiO₃ with 1 M for Ti and 1 Nb for Ti in 8 formula units, in the lowest arrangement found, stress-free: M changes", "perovskite CaTiO₃ with 1 Y for Ti and 1 M for Ti in 8 formula units, in the lowest arrangement found, stress-free: M changes", "perovskite CaTiO₃ with 1 Y for Ti in 8 formula units, made neutral, in the lowest arrangement found, stress-free: what makes it neutral changes"], "method": "Plane-wave PAW DFT in VASP 6.6.1 (a patched build, r10), at 0 K and without spin, in a neutral periodic cell, Ca₈Ti₆YNbO₂₄. It has a cutoff of 600 eV, mostly the GW potentials, a correction for Pulay stress, and 8 k-points, moved a quarter of a step off Γ. The learned potential PET-MAD relaxed all 3 distinct arrangements of the added and missing atoms. It then searched for distortions from 40 shaken starts, and PBEsol relaxed its lowest 3 minima and went on from the lowest. As the cell repeats, its added Nb and Y atoms form endless rows of sites under 4 Å apart. Each functional relaxed the atoms and the lattice itself, and went on downhill wherever a vibration at Γ was unstable, alone or with a strain, whose stiffness was taken from the learned potential. So only distortions with this cell's period were tried. PBEsol then relaxed the cell again from forms in which some or all of its oppositely polarised chains of octahedra were made parallel. None ended in another form of this phase that was clearly lower. Force constants are by central differences: along all 117 directions in PBEsol, and along the soft and polar ones (18 in r²SCAN+rVV10 and 24 in the LDA) in the others, with PBEsol's between the rest. Optical permittivities and Born charges are by perturbation theory, which VASP doesn't have for meta-GGAs. So each permittivity that is labelled r²SCAN+rVV10 has that functional's structure and forces, but PBEsol's optical part and Born charges on that structure. For fields of 1 MV/cm, the atoms are relaxed at fixed strain under the field's forces on their zero-field Born charges, with the symmetry that the field leaves. Gaps are on a finer mesh through Γ. A hybrid's is for the r²SCAN+rVV10 structure, as PBEsol's gap there plus the hybrid's change from it on a coarse mesh. The dielectric-dependent hybrid is PBE0 with its share of exact exchange set to 1 over PBEsol's mean optical permittivity there.", "definitions": "Permittivities are relative and at fixed strain, for one domain with classical ions at 0 K, and have no part from moving walls, hopping defects or carriers. a, b and c are the conventional axes of the ideal perovskite structure, as this cell deforms them. Where it shears them, values along a, b and c are along the three perpendicular directions that lie nearest to them. A mean is a third of the trace. A numerical range is for every force constant being 0.1 eV/Å² stiffer or softer, and a permittivity is given as over a value where a direction that carries a dipole is too flat to resolve. The permittivity between two fields is the change in electric displacement over the change in field, each applied to the relaxed cell. An axis's soft mode is the lowest transverse vibration that gives at least a tenth of the ions' permittivity along it, or else the one that gives most. Where several give about a tenth, a slight change in the forces can change which that is. A negative frequency is an imaginary one. A polar distortion is one that allows a polarisation which the ions on their ideal sites wouldn't, and may be only a dopant's off-centring. Shifts are from the nearest ideal sites, less the anions' mean shift. Their polarisation has no part from the electrons, and includes that of the atoms that move around a dopant or vacancy, which isn't ferroelectricity. Space groups hold within 0.012 Å, and coordinations are Hoppe's effective ones. A cell's framework is the bonds of the cations on Ti's sites, up to 1.3 times each one's mean length. The cell counts as its phase while it keeps most of the ideal framework's bonds, gains few others, and keeps roughly its shape, so it may be tilted, distorted, or rebuilt around a dopant.", "known_errors": ["Against measurements, where the first method is judged by marks that were set beforehand. In these checks alone, a cell with any polar distortion counts as having a 1/ε of 0, since none of the measured crystals is ferroelectric.", "1/ε of titanates and KTaO₃ at room temperature, in r²SCAN+rVV10, PBEsol and the LDA: 5 values are off by a mean 46%, 61% and 32%, or with signs −43%, −61% and −12% (mark 20%). That misses. Scored again afterwards, with each polar cell's own permittivity: 5 values are off by a mean 36%, 42% and 32%, or with signs −33%, −41% and −12%.", "1/ε of rutile, titanates and BaZrO₃ under 50 K, in r²SCAN+rVV10, PBEsol and the LDA: 6 values are off by a mean 32%, 49% and 31%, or with signs −27%, −49% and −2.7% (mark 20%). That misses.", "1/ε between undoped oxides or their axes, in r²SCAN+rVV10, PBEsol and the LDA: 20 changes are off by 23%, 24% and 26% of their mean size (mark 50%); the sign is right in 20, 20 and 20 of 20 (mark 80%). That passes. Scored again afterwards, with each polar cell's own permittivity: 20 changes are off by 24%, 26% and 26% of their mean size; the sign is right in 20, 19 and 20 of 20.", "1/ε with doping or alloying, in rutile, perovskites and MgO, where Al in rutile has only a sign, in r²SCAN+rVV10, PBEsol and the LDA: 7 changes are off by 132%, 122% and 136% of their mean size (mark 50%); the sign is right in 8, 5 and 7 of 10 (mark 80%). That misses. Scored again afterwards, with each polar cell's own permittivity: 7 changes are off by 62%, 72% and 63% of their mean size; the sign is right in 8, 6 and 7 of 10.", "Whether a crystal, alloy or strained film is ferroelectric when cold, in r²SCAN+rVV10, PBEsol and the LDA: it's right in 17, 15 and 17 of 19 (mark 80%). That passes.", "SrTiO₃'s permittivity between ±1 MV/cm at room temperature, from a fit that is probably extrapolated, and which of two directions in rutile a field lowers more, in r²SCAN+rVV10, PBEsol and the LDA: 1 value is off by 39%, 54% and 17%, or with signs 39%, 54% and 17% (mark 30%); the sign is right in 1, 1 and 1 of 1 (mark 100%). That misses.", "Undoped oxides' soft modes at room temperature, in r²SCAN+rVV10, PBEsol and the LDA: 11 values are off by a mean 17%, 27% and 15%, or with signs −14%, −27% and −9% (mark 15%). That misses.", "Undoped oxides' lattice constants at room temperature, in r²SCAN+rVV10, PBEsol and the LDA: 12 values are off by a mean 0.2%, 0.3% and 1.2%, or with signs −0.2%, −0.3% and −1.2% (mark 0.5%). That passes.", "Undoped oxides' optical permittivity, which for the first method is PBEsol's on its structure, in r²SCAN+rVV10, PBEsol and the LDA: 7 values are off by a mean 15%, 16% and 15%, or with signs 15%, 16% and 15% (mark 10%). That misses.", "Undoped oxides' gaps, mostly optical ones, in HSE06, the dielectric-dependent hybrid, r²SCAN+rVV10, PBEsol and the LDA: 18 values are off by a mean 8%, 6%, 29%, 42% and 40%, or with signs −2.6%, 3.0%, −29%, −42% and −40% (mark 10%); 11 changes are off by 38%, 20%, 38%, 48% and 43% of their mean size (mark 50%); the sign is right in 10, 11, 10, 9 and 10 of 11 (mark 80%). That passes.", "Undoped CaTiO₃'s permittivity in r²SCAN+rVV10 is about 290 to 590 along its axes, against a measured 170 at room temperature (quoted by Železný and others).", "A ferroelectric cell's permittivity is that of one frozen domain. So a dopant or strain that makes it more polar can lower it here, and yet raise it at room temperature, by bringing the Curie point nearer. No such permittivity has a check against measurements.", "A finer k-mesh moved a soft mode's force constant by up to 0.1 eV/Å² in rutile, anatase and SrTiO₃, which is about 3% of a permittivity of 100, and 30% of one of 1,000. Equivalent axes can differ by as much. Four cases were repeated whole on finer meshes, which moved their gaps by under 1%.", "In the first 63 repeats in Quantum ESPRESSO, with other potentials, PBEsol's 1/ε differed by a median 3%. Soft crystals differed more: KTaO₃'s permittivity was about 330 here and 2,500 there, and BaO's 109 and 75.", "A doped cell is one arrangement, and not an average over them. So the arrangement, and the cell's shape, can decide the sign of a change, and of a trend with the share.", "The learned potential slightly favours polar forms. Of the first 135 cells that were searched again from another seed, two ended lower, by 1 and 4 meV per formula unit. "], "doubts": ["Some of these results are doubtful; see the notes after them."], "static_permittivity_along_a_b_c": {"r²SCAN+rVV10": [160, 77.9, 186], "PBEsol": [118, 88.6, 196], "LDA": [243, 60.5, 123]}, "mean_static_permittivity": {"r²SCAN+rVV10": 141, "PBEsol": 134, "LDA": 142}, "principal_static_permittivities": {"r²SCAN+rVV10": [76.9, 154, 194], "PBEsol": [87.6, 117, 198], "LDA": [60.5, 119, 247]}, "optical_permittivity_along_a_b_c": {"PBEsol on the r²SCAN+rVV10 structure": [5.61, 5.46, 5.65], "PBEsol": [5.6, 5.44, 5.63], "LDA": [5.74, 5.57, 5.74]}, "along c (the most polarisable axis in PBEsol)": {"static_permittivity's_numerical_range": {"r²SCAN+rVV10": [166, 215], "PBEsol": [174, 227], "LDA": [115, 133]}, "permittivity_between_fields_of_±1_MV_per_cm": {"r²SCAN+rVV10": 163, "PBEsol": 167, "LDA": 128}, "polarisation_gained_in_each_field_uC_per_cm2": {"r²SCAN+rVV10": [8.12, 20.6], "PBEsol": [8.16, 21.23], "LDA": [7.6, 14.96]}, "energy_stored_in_each_field_J_per_cm3": {"r²SCAN+rVV10": [3.33, 8.5], "PBEsol": [3.32, 9.35], "LDA": [3.36, 8.17]}}, "soft_mode_along_a_b_c_per_cm": {"r²SCAN+rVV10": [64, 85, 56], "PBEsol": [68, 81, 58], "LDA": [50, 131, 96]}, "its_share_of_the_ions'_permittivity": {"r²SCAN+rVV10": [0.53, 0.18, 0.42], "PBEsol": [0.12, 0.1, 0.23], "LDA": [0.54, 0.21, 0.39]}, "the_cell's_lowest_and_highest_optical_vibration_per_cm": {"PBEsol": [58, 801]}, "gap_eV": {"r²SCAN+rVV10": 2.77, "PBEsol": 2.38, "LDA": 2.28, "HSE06": 3.92, "dielectric-dependent hybrid": 4.01}, "dielectric-dependent_hybrid's_share_of_exact_exchange": 0.179, "space_group": {"r²SCAN+rVV10": "P1, with a polar distortion", "PBEsol": "P1, with a polar distortion", "LDA": "P1, with a polar distortion"}, "a_b_c_A": {"r²SCAN+rVV10": [3.868, 3.884, 3.86], "PBEsol": [3.86, 3.88, 3.854], "LDA": [3.82, 3.834, 3.818]}, "angles_deg": {"r²SCAN+rVV10": [90.3, 91.4, 89.8], "PBEsol": [90.3, 91.5, 89.8], "LDA": [90.3, 91.6, 89.8]}, "volume_per_formula_unit_A3": {"r²SCAN+rVV10": 57.96, "PBEsol": 57.71, "LDA": 55.89}, "mean_polar_shift_of_Ti_along_a_b_c_A": {"r²SCAN+rVV10": [-0.014, 0.012, 0.038], "PBEsol": [-0.015, 0.014, 0.04], "LDA": [0.004, 0.01, 0.029]}, "polarisation_of_the_ions'_shifts_by_formal_charges_uC_per_cm2": {"r²SCAN+rVV10": 6.0, "PBEsol": 6.4, "LDA": 4.5}, "mean_angle_at_the_anions_that_join_octahedra_deg": {"r²SCAN+rVV10": 150.6, "PBEsol": 150.3, "LDA": 149.7}, "what_explains_them_in_r²SCAN+rVV10": {"by_element": {"Ca": {"mean_bond_A": 2.447, "shortest_bond_A": 2.273, "coordination": 7.1, "largest_shift_A": 0.36, "mean_PBEsol_born_charge_along_a_b_c_e": [2.44, 2.45, 2.45]}, "Ti": {"mean_bond_A": 1.949, "shortest_bond_A": 1.83, "coordination": 5.6, "largest_shift_A": 0.13, "mean_PBEsol_born_charge_along_a_b_c_e": [6.27, 6.12, 6.34]}, "Nb": {"mean_bond_A": 1.976, "shortest_bond_A": 1.929, "coordination": 5.8, "largest_shift_A": 0.07, "mean_PBEsol_born_charge_along_a_b_c_e": [7.7, 6.31, 7.77]}, "Y": {"mean_bond_A": 2.182, "shortest_bond_A": 2.168, "coordination": 6.0, "largest_shift_A": 0.04, "mean_PBEsol_born_charge_along_a_b_c_e": [4.73, 4.58, 4.68]}, "O": {"largest_shift_A": 0.74, "mean_PBEsol_born_charge_along_a_b_c_e": [-2.9, -2.8, -2.92]}}, "framework's_bonds": {"ideal": 48, "lost": 0, "new": 0}, "valence_edge": {"over_the_mean_potential_at_the_oxygen_cores_eV": 121.86, "elements'_shares": {"O": 0.89, "Y": 0.06}}, "conduction_edge": {"over_the_mean_potential_at_the_oxygen_cores_eV": 124.63, "elements'_shares": {"Ti": 0.77, "Nb": 0.16, "O": 0.05}}}, "changes": {"from": "perovskite CaTiO₃, stress-free", "1000 over the mean static permittivity": {"r²SCAN+rVV10": 5.1, "PBEsol": 7.2, "LDA": 1.8, "methods_agree_on_the_sign": "yes", "note": "In PBEsol this change is only an estimate, since a direction in the cell that it's compared with is too flat to resolve. With a force constant of 0.02 eV/Å² there, 1000 over that cell's permittivity is 0.2, but it could be from 0 to 0.9."}, "the permittivity between fields of ±1 MV/cm along the most polarisable axis": {"r²SCAN+rVV10": -28.0, "PBEsol": -41.0, "LDA": -21.0, "methods_agree_on_the_sign": "yes"}, "the gap, in eV": {"r²SCAN+rVV10": -0.07, "PBEsol": -0.05, "LDA": -0.14, "HSE06": -0.05, "dielectric-dependent hybrid": 0.15, "methods_agree_on_the_sign": "no"}}, "r²SCAN+rVV10_structure": {"cell_A": [[7.735, 0.012, -0.095], [0.012, 7.767, -0.019], [-0.095, -0.019, 7.719]], "fractional_positions": {"Ca": "0.9614 0.0006 0.0233; 0.9682 0.9942 0.5249; 0.0255 0.4947 0.9955; 0.0080 0.5085 0.4628; 0.4979 0.0070 0.0412; 0.4791 0.9907 0.5096; 0.5287 0.4960 0.9822; 0.5297 0.5038 0.4756", "Ti": "0.2566 0.2561 0.2580; 0.2416 0.7634 0.2420; 0.7569 0.2541 0.2554; 0.7390 0.2445 0.7489; 0.7465 0.7521 0.2548; 0.7522 0.7392 0.7600", "Nb": "0.2444 0.2456 0.7524", "Y": "0.2517 0.7501 0.7536", "O": "0.2886 0.2968 0.0033; 0.9983 0.2811 0.2130; 0.2267 0.9956 0.1814; 0.2146 0.1864 0.4985; 0.0023 0.1953 0.7930; 0.3370 0.0169 0.7874; 0.2931 0.6728 0.0209; 0.9949 0.7144 0.1995; 0.2700 0.4854 0.3132; 0.1995 0.8000 0.4777; 0.9817 0.8165 0.7915; 0.1779 0.4812 0.7085; 0.7103 0.2199 0.9990; 0.4999 0.2122 0.2897; 0.7857 0.0025 0.2742; 0.7921 0.2920 0.5000; 0.5030 0.3130 0.7110; 0.7119 0.0151 0.7008; 0.7007 0.7882 0.9984; 0.5022 0.7839 0.2902; 0.7110 0.4993 0.2259; 0.7988 0.7212 0.4933; 0.5208 0.7054 0.6897; 0.7916 0.5044 0.7997"}}, "notes_on_the_results": {"doubts": ["In r²SCAN+rVV10 and PBEsol a field of 1 MV/cm seems to switch the cell to another polarisation or form, which may even lie slightly lower, so the permittivity between the fields includes that jump, and may not be reversible.", "In r²SCAN+rVV10, PBEsol and the LDA the cell is polar, so its permittivity may be a frozen ferroelectric's, and far from that at room temperature."]}, "run_times": ["a search with the learned potential PET-MAD (40 atoms): 271 s on 16 vCPUs (AMD EPYC).", "PBEsol relaxation in VASP, 19 runs (40 atoms): 274 to 1,264 s each on 32 vCPUs (AMD EPYC, Intel Xeon).", "PBEsol forces on displaced atoms in VASP, 13 runs (40 atoms): 1,105 to 2,070 s each on 32 vCPUs (AMD EPYC, Intel Xeon).", "r²SCAN+rVV10 relaxation in VASP (40 atoms): 803 s on 32 vCPUs (AMD EPYC).", "PBEsol permittivity and Born charges by perturbation theory in VASP, 2 runs (40 atoms): 1,271 to 1,968 s each on 32 vCPUs (AMD EPYC).", "r²SCAN+rVV10 forces on displaced atoms in VASP, 7 runs (40 atoms): 832 to 1,409 s each on 32 vCPUs (AMD EPYC, Intel Xeon).", "r²SCAN+rVV10 relaxation under constant forces in VASP, 8 runs (40 atoms): 387 to 2,015 s each on 32 vCPUs (AMD EPYC, Intel Xeon).", "PBEsol relaxation under constant forces in VASP, 3 runs (40 atoms): 358 to 1,251 s each on 32 vCPUs (AMD EPYC).", "LDA relaxation in VASP (40 atoms): 848 s on 32 vCPUs (AMD EPYC).", "LDA forces on displaced atoms in VASP, 3 runs (40 atoms): 1,099 to 1,924 s each on 32 vCPUs (AMD EPYC, Intel Xeon).", "LDA permittivity and Born charges by perturbation theory in VASP (40 atoms): 1,445 s on 32 vCPUs (AMD EPYC).", "LDA relaxation under constant forces in VASP, 2 runs (40 atoms): 468 to 609 s each on 32 vCPUs (AMD EPYC, Intel Xeon).", "r²SCAN+rVV10 levels on a fine mesh in VASP (40 atoms): 642 s on 32 vCPUs (Intel Xeon).", "PBEsol levels on a fine mesh in VASP, 2 runs (40 atoms): 667 to 687 s each on 32 vCPUs (AMD EPYC).", "LDA levels on a fine mesh in VASP (40 atoms): 666 s on 32 vCPUs (AMD EPYC).", "HSE06 single point in VASP (40 atoms): 1,430 s on 32 vCPUs (Intel Xeon).", "dielectric-dependent hybrid single point in VASP (40 atoms): 865 s on 32 vCPUs (AMD EPYC)."]}